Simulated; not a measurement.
{"formula": "MgNiMnO(PO4)2", "space_group": "Pnma", "property": "orbital make-up of the electronic states", "method": {"name": "r²SCAN+U (U = 2.4 eV on Ni and 1.7 eV on Mn), with Löwdin's projections of the states", "program": "our DFT code", "known_error": "In our tests on eleven compounds of Cr to Ni, VASP's U, which acts on other orbitals than our DFT code's, gave the d states 1 to 9 points more of the valence edge, in one made the lowest empty state another band's, and moved the d states' centre up by up to 0.4 eV and the anion's p down by up to 0.6 in the five where those were compared, while another choice of orbitals often changes a share by 10 to 60% of itself."}, "notes": ["Our DFT code projects the states on free atoms' orbitals, made orthogonal by Löwdin's method, and our own script averages over energy, so counts and shares are approximate.", "A shell's centre is the mean energy of the middle 80% of its filled states, over all its element's atoms, and its marks are the means around their 10% and 90% points. Its count includes its share of the bonds, so a formally empty shell has one too.", "What a shell has below the lowest energy that is counted, as in the 2s bands of N, O and F, is left out, so its count can be short.", "Energies are from the valence-band top, and states are counted down to −12 eV. A shell may have gaps between its marks, so its centre is a mean and needn't be a level. Weight in a distant band can pull a mark far out, and the centre too.", "The U lowers the filled states of the shell that it acts on and raises the empty ones, so these figures depend on its size.", "The shares of the highest filled and the lowest empty state are means over any states that are degenerate with them. Those within 0.3 eV can differ, since a flatter band nearby can outweigh that state.", "The rest of the states lies in shells that aren't named, such as most elements' outer s, or in no orbital, as between the atoms. Most metals' empty p shells aren't projected on, so their neighbours' counts and shares take in part of that weight.", "The remaining notes are on the crystal's structure and ground state.", "In our tests on oxides, the gap in r²SCAN with a U missed measured ones by 0.5 eV on average, and was about as often too wide as too narrow.", "r²SCAN+U can choose the wrong magnetic order, or give one to a crystal that really has none."], "caution": "The crystal's structure or ground state is in some doubt; see the notes after the results.", "structure": {"cell": {"a": 14.07, "b": 6.163, "c": 6.998}, "sites": [["Mg", "4c", 0.2172, 0.25, 0.1085], ["Ni", "4a", 0, 0, 0], ["Mn", "4c", 0.1205, 0.25, 0.6494], ["P", "4c", 0.3032, 0.25, 0.6022], ["P", "4c", 0.4318, 0.25, 0.1317], ["O", "4c", 0.0015, 0.25, 0.5312], ["O", "4c", 0.0615, 0.25, 0.865], ["O", "4c", 0.2284, 0.25, 0.4383], ["O", "4c", 0.2374, 0.25, 0.785], ["O", "4c", 0.4836, 0.25, 0.3213], ["O", "8d", 0.1392, 0.5584, 0.6203], ["O", "8d", 0.1395, 0.5399, 0.1051]], "relaxed_in": "r²SCAN+U (U = 2.4 eV on Ni and 1.7 eV on Mn)", "starting_structure": "a calculated one from the Materials Project"}, "values": {"filled_shells": {"Ni 3d": {"electrons_per_atom": 8.2, "centre_eV": -2.38, "lower_mark_eV": -5.2, "upper_mark_eV": -0.7}, "Mn 3d": {"electrons_per_atom": 4.8, "centre_eV": -4.3, "lower_mark_eV": -7.0, "upper_mark_eV": -1.3}, "P 3p": {"electrons_per_atom": 1.0, "centre_eV": -6.06, "lower_mark_eV": -7.3, "upper_mark_eV": -3.2}, "O 2p": {"electrons_per_atom": 5.1, "centre_eV": -3.76, "lower_mark_eV": -7.3, "upper_mark_eV": -1.1}}, "shares_within_0.3_eV_of_the_valence_band_top_percent": {"O 2p": 59, "Ni 3d": 29, "Mn 3d": 9, "the rest": 2}, "shares_within_0.3_eV_of_the_conduction_band_bottom_percent": {"Mn 3d": 64, "O 2p": 23, "P 3p": 2, "the rest": 11}, "shares_of_the_highest_filled_state_percent": {"O 2p": 60, "Ni 3d": 31, "Mn 3d": 7, "the rest": 2}, "shares_of_the_lowest_empty_state_percent": {"Mn 3d": 66, "O 2p": 20, "P 3p": 2, "the rest": 12}, "other_spins_edge_below_the_valence_band_top_eV": 0.13, "other_spins_edge_above_the_conduction_band_bottom_eV": 1.53, "top_and_bottom_have_opposite_spins": false}, "ground_state": {"method": "r²SCAN+U", "program": "our DFT code", "energy_above_hull_meV_per_atom": 55, "magnetic_order": "ferrimagnetic", "kind_of_order_is_decided_in_this_method": false}, "notes_on_the_results": {"notes": ["The remaining notes are on the crystal's structure and ground state.", "The magnetic order is undecided, since the lowest states are too close to rank with confidence.", "The gap depends on the order: in r²SCAN+U and on the same k-points, another state, with opposed spins and no net moment, has a gap that is 0.19 eV wider."]}, "run_times": {"this_property": ["Our DFT code, r²SCAN+U single point with density of states (56 atoms, 48 k-points, 288-point k-mesh for the density of states, spin-polarised): 20 min on 16 vCPUs (Intel Xeon)."]}}